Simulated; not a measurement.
{"material": "amorphous Ta₅₈Pb₃₆Nb₆ oxide", "family": "optical oxide films and glasses", "design": {"base": "Ta", "second": "Nb", "second_percent": 6, "third": "Pb", "third_percent": 36, "fourth": null, "fourth_percent": 0}, "nominal_atomic_percent": {"Nb": 2.03, "O": 66.22, "Pb": 12.16, "Ta": 19.59}, "method": "The learned potential PET-MAD-S 1.6 cooled 6 melts of about 102 atoms (starting temperature 4200 to 4500 K) at 91 to 99 K/ps, with its pressure corrected to DFT's, to 45% of their starting temperature, and then to 300 K in a few ps. r²SCAN+rVV10 then relaxed each glass's atoms and volume at 0 K. Springs kept the hot anions from pairing. So fast a quench leaves more disorder than a real glass has, and the composition may really crystallise or unmix. VASP then calculated the cells in r²SCAN+rVV10 at one k-point, without spin. A cell counts as relaxed if no force is over 0.15 eV/Å. A learned potential proposes how the ions follow a strain or a field, and directions in which it slides are pinned. That can leave one cell's modulus a fifth too high. The moduli are Voigt's averages, an upper bound. Neighbours are counted within 1.32 times the cation's usual distance to its three nearest anions, and their means are over the cations. The mean bond length averages each kind of bond's median. The formation energy is from the elements' crystals and molecules, whose runs had their own cutoff and k-meshes, with no correction. The electrons' responses are plain r²SCAN's. The spectrum is of independent electrons on a finer mesh, with the empty bands raised by HSE06's shift. Tauc's line is fitted where α is 30,000 to 200,000 per cm, and no gap is given where it ends well below the cells' lowest transitions. The index is at 633 nm, from ε∞ in a finite field, with that spectrum's dispersion.", "check_against_measurements": {"summary": "Against measurements on dense films and bulk glasses of oxides and oxynitrides, this method's mean error, and its root-mean-square error in a change, were: density 1% low and 5% (45 cases); Young's modulus 18% low and 21% (29 cases); index 1% high and 3% (34 cases); dielectric constant κ 3% low and 37% (76 cases); Tauc gap 13% low and 23% (31 cases, and 1 with no value). Over amorphous materials of all sorts, they were 1% high and 2% for 50 bond lengths, and 1% high and 13% for 53 coordination numbers. No formation energy or thermal conductivity was compared.", "properties": {"density": {"bar": "met", "least_change_taken_as_resolved": "12%"}, "Young's modulus": {"bar": "missed, with an error in a change of 21% (23% among films), against a bar of 11% and 64% for predicting no change", "least_change_taken_as_resolved": "26%"}, "refractive index": {"bar": "missed, with an error in a change of 4.1% among films, against a bar of 3.5% and 19% for predicting no change", "least_change_taken_as_resolved": "7%"}, "dielectric constant κ": {"bar": "missed, with an error in a change of 37% (45% among films), against a bar of 15% and 90% for predicting no change", "least_change_taken_as_resolved": "57%"}, "Tauc gap": {"bar": "missed, with an error in a change of 23%, against a bar of 9% and 39% for predicting no change", "least_change_taken_as_resolved": "26%"}, "mean bond length": {"bar": "missed, with an error in a change of 2.7% among films, against a bar of 2% and 22% for predicting no change", "least_change_taken_as_resolved": "4%"}, "mean coordination number": {"bar": "missed, with an error in a change of 13% (15% among films), against a bar of 10% and 69% for predicting no change", "least_change_taken_as_resolved": "17%"}}}, "density_g_per_cm3": {"mean": 7.805, "standard_error": 0.114, "cells": 6}, "youngs_modulus_gpa": {"mean": 55.74, "standard_error": 3.54, "cells": 6}, "refractive_index": {"mean": 2.159, "standard_error": 0.032, "cells": 4}, "static_dielectric_constant": {"mean": 20.345, "standard_error": 1.438, "cells": 4}, "tauc_gap_ev": {"mean": 4.051, "standard_error": 0.041, "cells": 4}, "mean_coordination": {"mean": 5.694, "standard_error": 0.079, "cells": 6}, "mean_bond_length_angstrom": {"mean": 2.179, "standard_error": 0.008, "cells": 6}, "formation_energy_ev_per_atom": {"mean": -2.626, "standard_error": 0.011, "cells": 6}, "reuss_lower_bound_on_youngs_modulus_gpa": 45.793, "neighbours": {"Nb": {"O": {"number": 5.333, "median_distance_angstrom": 1.956}}, "O": {"Nb": {"number": 0.158, "median_distance_angstrom": 1.956}, "Pb": {"number": 1.074, "median_distance_angstrom": 2.541}, "Ta": {"number": 1.671, "median_distance_angstrom": 1.968}}, "Pb": {"O": {"number": 5.865, "median_distance_angstrom": 2.541}}, "Ta": {"O": {"number": 5.625, "median_distance_angstrom": 1.968}}}, "spectrum": {"note": "Near and below the gap it includes the defect states that so fast a quench leaves.", "photon_energy_ev": [3.1, 3.6, 4.1, 4.6, 5.1, 5.6, 6.1, 6.6, 7.1], "epsilon_2": [0.0, 0.0, 0.064, 0.49, 1.479, 3.302, 5.347, 6.277, 6.325]}, "notes_on_the_results": {"remarks": ["HSE06's highest filled and lowest empty levels at Γ, which may be a defect's, lie 4.02, 4.37, 3.82, 3.96 eV apart in the cells. It puts the six levels on each side of the gap 0.83 eV further apart, on average, than r²SCAN does.", "Tauc's line is fitted to the cells' mean r²SCAN spectrum of independent electrons, raised by that much, where α is 30,000 to 200,000 cm⁻¹. α first reaches 10,000 cm⁻¹ at 4.25 eV and 100,000 cm⁻¹ at 4.95 eV.", "The cells' own indices are 2.161, 2.066, 2.208, 2.199, and those cells' mean density is 7.754 g/cm³."]}, "run_times": ["melt and quench on the learned potential PET-MAD-S 1.6 (with VASP's single points, to correct its pressure), 6 runs (101 to 103 atoms): 6,853 to 7,705 s each on 4 vCPUs (AMD EPYC).", "r²SCAN+rVV10 relaxation in VASP, 6 runs (101 to 103 atoms): 1,138 to 5,134 s each on 16 vCPUs (AMD EPYC, Intel Xeon).", "r²SCAN response to a field in VASP, 4 runs (101 to 103 atoms): 2,948 to 3,946 s each on 16 vCPUs (AMD EPYC, Intel Xeon).", "r²SCAN response to a field in VASP (again, by damped steps, as the Born charges had missed their sum rule), 3 runs (101 atoms): 3,729 to 4,961 s each on 16 vCPUs (AMD EPYC, Intel Xeon).", "r²SCAN+rVV10 force constants in VASP, 4 runs (101 to 103 atoms): 729 to 1,498 s each on 16 vCPUs (AMD EPYC, Intel Xeon).", "r²SCAN+rVV10 elastic constants in VASP, 6 runs (101 to 103 atoms): 1,105 to 1,823 s each on 16 vCPUs (AMD EPYC, Intel Xeon).", "HSE06 levels in VASP, 4 runs (101 to 103 atoms): 349 to 521 s each on 16 vCPUs (AMD EPYC, Intel Xeon).", "r²SCAN optical spectrum in VASP, 4 runs (101 to 103 atoms): 983 to 1,113 s each on 16 vCPUs (AMD EPYC, Intel Xeon)."]}